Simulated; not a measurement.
{"formula": "La4Ti3O12", "space_group": "P-1", "property": "lattice thermal conductivity", "of": {"temperature_K": 300}, "method": {"name": "harmonic phonons by finite displacements in r²SCAN", "program": "Our DFT code for the forces and phonopy 4.13 for the interpolation, with our own scripts for the force constants and sums", "known_error": "In our tests of r²SCAN, 11 of 136 crystals with a measured structure had an imaginary mode, and in 7 crystals whose lowest mode was at 20i to 73i cm⁻¹, VASP's lay within 9 cm⁻¹ of it."}, "notes": ["The remaining notes are on the crystal's structure and ground state.", "The gap in r²SCAN is typically 20 to 30% too narrow, by our tests."], "caution": "Some of these results are doubtful; see the notes after them.", "values": {"conductivity_W_per_m_K": null}, "structure": {"cell": {"a": 5.537, "b": 5.646, "c": 7.913, "alpha": 91.42, "beta": 90.72, "gamma": 90.51}, "sites": [["La", "2i", 0.0113, 0.5392, 0.2678], ["La", "2i", 0.4891, 0.069, 0.2729], ["Ti", "1a", 0, 0, 0], ["Ti", "1b", 0, 0, 0.5], ["Ti", "1e", 0.5, 0.5, 0], ["O", "2i", 0.0777, 0.0104, 0.7569], ["O", "2i", 0.176, 0.2864, 0.4653], ["O", "2i", 0.2194, 0.2765, 0.0457], ["O", "2i", 0.2731, 0.7849, 0.0469], ["O", "2i", 0.2837, 0.8242, 0.4575], ["O", "2i", 0.412, 0.5158, 0.7732]], "relaxed_in": "r²SCAN", "starting_structure": "a calculated one from the Materials Project"}, "ground_state": {"method": "r²SCAN", "program": "our DFT code", "energy_above_hull_meV_per_atom": 84, "magnetic_order": "none"}, "notes_on_the_results": {"notes": ["No conductivity was calculated, since the Boltzmann equation needs every phonon to be real.", "There are imaginary modes at 6 of the 8 wavevectors that were calculated. The lowest calculated mode is 188i cm⁻¹ at Γ. It has 64% of its kinetic energy on Ti and 36% on O. Ti moves furthest. So the crystal would distort at 0 K, unless zero-point motion prevents it. Heat can make such a structure stable, which harmonic phonons can't show.", "The remaining notes are on the crystal's structure and ground state.", "Another structure of this formula, a measured one (COD 1526720) in space group R-3, lies 75 meV per atom below the crystal."]}, "run_times": {"this_property": ["Our DFT code, r²SCAN single point, 280 runs: from 18 s (19 atoms, 128 k-points) to 1.7 min (38 atoms, 64 k-points) on 16 vCPUs, summing to 3.4 h.", "Our DFT code, r²SCAN DFPT permittivity and Born charges with their ground state (19 atoms, 64 k-points, further k-points of its own for the field's response): 53 s on 16 vCPUs (Intel Xeon).", "phonopy, phonon spectrum and thermal properties from given force constants (19 atoms): 9 s on 4 vCPUs (AMD EPYC).", "phonopy, phonon density of states from given force constants (19 atoms): 4 s on 4 vCPUs (AMD EPYC).", "Together these used 54 vCPU-hours."]}}